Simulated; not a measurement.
{"formula": "La2YAgS5", "space_group": "Cmc2_1", "property": "spin–orbit splittings at the band edges", "method": {"name": "r²SCAN with spin–orbit coupling", "program": "dft", "known_error": "In our tests on 11 semiconductors with no atom heavier than tellurium, r²SCAN's split-off energies were typically 5% under the measured ones (in Carrier and Wei, arXiv:cond-mat/0403409), while its gaps are usually too narrow, and its spin splittings have had only one test against measurement (Sakano et al., arXiv:1205.3005)."}, "notes": ["The bands, and so the gap, were made self-consistent with spin–orbit coupling, with no atom moved.", "Coordinates of k are in the reciprocal axes of the conventional cell.", "The remaining notes are on the crystal's structure and ground state.", "r²SCAN puts Cu's and Ag's filled d levels too high, so such a compound's gap is typically 0.6 to 1.1 eV too narrow, and can close."], "caution": "Some of these results are doubtful; see the notes after them.", "values": {"r²SCAN_gap_without_the_coupling_eV": 0.53, "r²SCAN_gap_with_the_coupling_eV": 0.53, "valence_top_at": "Γ", "conduction_bottom_at": "zone-boundary point k = (0, 1, 0)", "valence_spin_splitting_meV": 0, "valence_spin_splitting_coefficient_α_eV_Å": 0.14, "conduction_spin_splitting_meV": 0, "conduction_spin_splitting_coefficient_α_eV_Å": "under 0.05"}, "structure": {"cell": {"a": 4.048, "b": 16.773, "c": 12.232}, "sites": [["Ag", "4a", 0, 0.027, 0], ["La", "4a", 0, 0.3743, 0.1668], ["La", "4a", 0, 0.3886, 0.7862], ["Y", "4a", 0, 0.3056, 0.4659], ["S", "4a", 0, 0.0008, 0.6954], ["S", "4a", 0, 0.1433, 0.4704], ["S", "4a", 0, 0.1944, 0.1215], ["S", "4a", 0, 0.2113, 0.8109], ["S", "4a", 0, 0.4528, 0.3911]], "relaxed_in": "r²SCAN", "starting_structure": "a calculated one from the Alexandria database"}, "ground_state": {"method": "r²SCAN", "program": "dft", "energy_above_hull_meV_per_atom": 42, "magnetic_order": "none"}, "notes_on_the_results": {"notes": ["r²SCAN's gap with the coupling, 0.53 eV, is well under HSE06's with spin–orbit coupling, 1.00, which can make the spin splittings many times too large.", "Without the coupling, neither edge is a threefold level that lies clear of the other bands, so no split-off energy is given.", "Spins at the valence edge: the band's two branches lie within 1 meV of each other. Near Γ they part by 2αk, with a linear coefficient α of 0.14 eV Å along [1 0 0] and next to nothing across it. The spins keep mostly to one axis, along [0 1 0]. Their component along it makes up 99% of their squared length, with each direction of k weighted by its splitting squared. Rashba's pattern makes up 61% of the spins' squared length, with the same weights.", "Spins at the conduction edge: the band's two branches lie within 1 meV of each other. Near the zone-boundary point k = (0, 1, 0) they have no splitting that is linear in k, or one with a coefficient under 0.05 eV Å. The fit gives about 0.026, which is too small to be resolved here."]}, "run_times": {"this_property": ["r²SCAN+SOC single point with band energies (18 atoms, 40 k-points, with a search for the band edges over many further k-points): 2.2 min on 16 vCPUs (AMD EPYC)."]}}